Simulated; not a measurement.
{"step": "CH3C(C)CCH2* → CH3CC* + CH2C*", "face": "CsCl-type RuSi(110)", "about": "Part of a network of reactions for the thermal atomic layer deposition of RuSi on itself. The slab was cut from the crystal at rev-vdW-DF2's lattice (a = 2.931 Å), and is 6.3 Å thick, with its lowest 50% of atoms held and Ru and Si outermost. In rev-vdW-DF2 it had the lowest surface energy of 8 endings of 5 low-index faces that aren't polar, each in its smallest cell, at chemical potentials midway between those of the film's equilibria with its two neighbouring solids. In rev-vdW-DF2's tests of this slab with Cl, CO and an adatom, a finer k-mesh than the energies' moved an energy of adsorption by up to 0.03 eV (1.5%), a wider cell (where the site was the same) by 0.02 eV (1.1%), and more held layers by 0.04 eV (2.2%), where the percentages are of those energies' mean size. The film is taken to be this form of the crystal, though it may grow in another, or be amorphous.", "method": "Plane-wave PAW DFT in our DFT code. rev-vdW-DF2 made the structures and vibrations, from starts that learned potentials proposed, and r²SCAN+rVV10, optB88-vdW and RPBE are single points on those structures. optB88-vdW is close kin to rev-vdW-DF2, so their agreement shows little, and RPBE has no dispersion, so it binds large fragments too weakly. A star marks what is adsorbed. Each fragment is alone in its cell on a clean face, where a film that grows is crowded and rough. Energies are electronic, with no zero-point energy unless they say so. The slab is Ru32Si32, with its lowest 32 atoms held, in a cell of 0.97 nm² by 22.5 Å, with a dipole correction. Its k-mesh is 2×2 shifted for structures and 3×3 for energies, which are extrapolated from a Gaussian smearing of 0.2 eV. Each energy had a search for lower electronic states. rev-vdW-DF2's also tested for a magnet, and the other methods have spin only where it found one. Wavenumbers are with the slab held still, so by the reduced mass the stretch of a bond to one of its atoms is too low, by up to about half where that atom is much the lighter. Reactants and products are each at their lowest found, and apart, from runs that aren't among those timed here. Atoms count as bonded within 1.22 times the sum of their covalent radii plus 0.1 Å, and hollows of different stacking aren't told apart.", "search": "The learned potential PET-MAD began 18 scans and 40 guesses with the bonds half made, and refined the lowest, which it also tried at 24 other places. Another learned potential climbed from 32 copies of the lowest tops. DFT tried 1 of the lowest paths, and a lower one may exist. Moves between sites and conformers are taken to be faster than the step. One calculator jumped between all these structures, which is the likely cause of any warning on its trajectory's energy.", "known_errors": ["Against 15 barriers of small molecules on Ru, Rh, Ir and NiAl, derived from measurements (three are those of functionals that match molecular beams, one of them RPBE), the mean absolute error was 0.41 eV (46% of the mean size) in rev-vdW-DF2, 0.50 (55%) in r²SCAN+rVV10, 0.35 (39%) in optB88-vdW and 0.16 (18%) in RPBE. On average rev-vdW-DF2 put the 7 from the gas 0.56 eV (77%) too low, the 5 splittings on the surface 0.29 eV (31%) too low and the 3 recombinations 0.28 eV (22%) too high. In rev-vdW-DF2, 29 differences between them of over 0.2 eV (0.87 on average) were 58% off, and 86% had the right sign. So rev-vdW-DF2 missed our pass mark (0.2 eV and 25%, with differences under 50% off and 85% right in sign). RPBE met it. Trends between faces are barely tested. No measured case had a halogen, a precursor or a large ligand, or was on Mo or a silicide.", "A random 162 steps were searched again on PET-MAD alone, about three times as hard and from another seed. In rev-vdW-DF2 its top was over 0.1 eV lower (about 14% of a typical barrier) in 24, and that much higher in 11. Only 10 of the lower ones were converged saddles that lead to the products, and those were at most 0.5 eV lower.", "As a test of the program alone, VASP made r²SCAN+rVV10 single points on the same structures for 1099 steps of smaller fragments without spin. Its barriers differed from our DFT code's by a mean 0.004 eV (0.6% of their mean size), and by at most 0.03."], "outcome": "The top is a saddle that was converged on DFT's forces, with a negative curvature along its mode. DFT relaxations from its two sides gave the structures before and after it. Those could stop at 0.05 eV/Å, so either may be a shelf and no true minimum.", "top_above_the_reactants_eV": {"rev-vdW-DF2": 1.13, "r²SCAN+rVV10": 1.15, "optB88-vdW": 1.16, "RPBE": 1.14, "range": "0.03 eV, 3% of their mean size (0.03 eV without RPBE)"}, "reaction_energy_eV": {"rev-vdW-DF2": 0.49, "r²SCAN+rVV10": 0.47, "optB88-vdW": 0.5, "RPBE": 0.43, "range": "0.07 eV, 15% of their mean size (0.03 eV without RPBE)", "signs": "agree"}, "rates": {"about": "By transition-state theory, at kT/h over the highest in free energy of the top and the two sides, with no tunnelling, diffusion or count of equivalent paths. Where two fragments meet, a constant is per site, and is to be multiplied by both coverages. The adsorbate's atoms vibrate harmonically on a rigid slab, with imaginary modes and those under 50 cm⁻¹ raised to that, which understates the entropy of what is loosely bound.", "°C": [200, 300, 400], "forward": {"rev-vdW-DF2_zero_point_change_to_the_top_eV": -0.08, "rev-vdW-DF2_prefactor_over_the_top_at_300_°C_per_s": "4.5e+13", "log10_rate_constant_per_s": {"rev-vdW-DF2": [2.4, 4.4, 5.9], "r²SCAN+rVV10": [2.2, 4.3, 5.7], "optB88-vdW": [2.1, 4.2, 5.7], "RPBE": [2.2, 4.3, 5.8], "range": [0.3, 0.2, 0.2], "range_without_RPBE": [0.3, 0.2, 0.2]}}, "backward": {"rev-vdW-DF2_zero_point_change_to_the_top_eV": -0.01, "rev-vdW-DF2_prefactor_over_the_top_at_300_°C_per_s": "5.1e+12", "log10_rate_constant_per_s": {"rev-vdW-DF2": [6.1, 7.2, 8.1], "r²SCAN+rVV10": [5.6, 6.8, 7.7], "optB88-vdW": [5.9, 7.1, 7.9], "RPBE": [5.2, 6.5, 7.5], "range": [0.9, 0.7, 0.6], "range_without_RPBE": [0.5, 0.4, 0.4]}}}, "in_rev-vdW-DF2": {"apart": {"CH3C(C)CCH2*": "C to 2 Ru and 1 Si; C to 1 Ru (×2); C to 1 Ru and 1 Si", "CH2C*": "C to 2 Ru and 1 Si; C to 1 Ru", "CH3CC*": "C to 2 Ru and 1 Si; C to 2 Ru"}, "along_the_path": {"before": {"eV_against_the_top_on_the_structures_mesh": -1.11, "parting_C2–C7_Å": 1.46, "bonded": "C to 2 Ru and 1 Si; C to 1 Ru (×2); C to 1 Ru and 1 Si"}, "top": {"eV_against_the_top_on_the_structures_mesh": 0.0, "parting_C2–C7_Å": 2.05, "bonded": "C to 2 Ru and 1 Si (×2); C to 1 Ru (×2)"}, "after": {"eV_against_the_top_on_the_structures_mesh": -0.67, "parting_C2–C7_Å": 3.24, "bonded": "C to 2 Ru and 1 Si (×2); C to 2 Ru; C to 1 Ru"}}, "at_the_top": {"bonds_to_the_slab_Å": {"C1–Si(s)": [1.84], "C1–Ru(s)": [2.14, 2.2], "C2–Ru(s)": [2.11], "C7–Si(s)": [1.86], "C7–Ru(s)": [2.14, 2.22], "C8–Ru(s)": [2.21]}, "own_bonds_Å": {"C1–C2": 1.35, "C2–C3": 1.48, "C7–C8": 1.42}, "bader_charge_e": -1.9, "bader_charges_e": {"C1": -0.94, "C2": -0.14, "C3": 0.07, "C7": -0.96, "C8": -0.11}, "work_function_eV": {"clean": 5.14, "with_it": 4.3}, "d_band_centre_of_the_bonded_atoms_when_clean_eV": -1.33, "largest_move_of_a_slab_atom_Å": 0.29, "wavenumbers_cm-1": "405i 45 102 179 225 317 331 374 410 430 486 535 558 719 894 941 945 1009 1022 1219 1338 1403 1413 1427 1509 2934 2984 3000 3052 3073", "structure_Å": "C1 0.00 0.00 1.13; C2 1.01 0.44 1.91; C3 1.44 0.19 3.30; H4 2.42 0.62 3.53; H5 1.49 -0.90 3.46; H6 0.70 0.60 4.01; C7 1.65 2.25 1.21; C8 2.69 2.79 2.02; H9 3.36 2.13 2.57; H10 2.52 3.76 2.51; Si(s) -1.21 0.80 0.00; Ru(s) 1.79 0.52 -0.04; Ru(s) 0.01 -1.75 -0.10; Si(s) 0.49 3.16 0.08; Ru(s) 3.30 2.96 -0.09"}}, "run_times": ["a search for a fragment's poses with the learned potential PET-MAD (74 atoms): 324 s on 16 vCPUs (AMD EPYC).", "a search for a step's saddles with the learned potential PET-MAD (74 atoms): 297 s on 16 vCPUs (Intel Xeon).", "rev-vdW-DF2 search for a saddle and its ends in our DFT code, with the learned potential PET-MAD choosing the steps (74 atoms): 574 s on 16 vCPUs (AMD EPYC).", "rev-vdW-DF2 relaxation of a slab in our DFT code (64 atoms): 22 s on 16 vCPUs (AMD EPYC).", "rev-vdW-DF2 single point on a slab in our DFT code, with a search for lower electronic states, 3 runs (64 to 74 atoms): 13 to 214 s each on 16 vCPUs (AMD EPYC, Intel Xeon).", "r²SCAN+rVV10 single point on a slab in our DFT code, with a search for lower electronic states, 2 runs (64 to 74 atoms): 57 to 93 s each on 16 vCPUs (AMD EPYC).", "optB88-vdW single point on a slab in our DFT code, with a search for lower electronic states, 2 runs (64 to 74 atoms): 25 to 59 s each on 16 vCPUs (AMD EPYC, Intel Xeon).", "RPBE single point on a slab in our DFT code, with a search for lower electronic states, 2 runs (64 to 74 atoms): 15 to 23 s each on 16 vCPUs (AMD EPYC).", "searches for saddles and their ends with a learned potential, and not DFT (74 atoms): 24 s on one shared H100.", "rev-vdW-DF2 force constants of an adsorbate by finite differences in our DFT code, 2 runs (74 atoms): 228 to 749 s each on 16 vCPUs (AMD EPYC, Intel Xeon)."]}